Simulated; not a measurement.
{"formula": "YMgNi4", "space_group": "F-43m", "property": "surface energy and work function", "of": {"face": "(1 0 0)", "termination": "half a plane of Y, with 2 Ni at 0.86 Å beneath it as cut"}, "method": {"name": "r²SCAN on a slab", "program": "dft", "known_error": "In our r²SCAN tests on four faces of Fe and Ni, work functions were 0.25 to 1.0 eV too low, and Fe's mean surface energy matched measurement; other magnets' are untested."}, "notes": ["The slab was started in the crystal's magnetic order, and no other was tried at the face.", "The surface stress is rough: in our test on one face of a metal, it went from 0.8 to 1.9 N/m with the mesh and the thickness.", "The cut leaves half of one plane on each side, and a face that ends in a whole plane can have very different values.", "The cut breaks 24.9 Y–Ni (2.88 Å), 16.6 Mg–Ni (2.88 Å), 16.6 Ni–Ni (2.43 Å) and 8.3 Y–Mg (3.01 Å) bonds per nm², for the two new faces together.", "The slab is bare and stoichiometric. A learned potential (PET-OMat) chose its cut and starting positions, from which r²SCAN relaxed it. A reconstruction may have been missed, and no other thickness was tried."], "caution": "The crystal's structure or ground state is in some doubt; see the notes after the results.", "structure": {"cell": {"a": 6.944}, "sites": [["Y", "4a", 0, 0, 0], ["Mg", "4c", 0.25, 0.25, 0.25], ["Ni", "16e", 0.6236, 0.6236, 0.6236]], "relaxed_in": "r²SCAN", "starting_structure": "a calculated one from the Materials Project", "slab": {"atoms": 36, "thickness_A": 10.4, "surface_cell": {"a": 6.94, "b": 6.94, "gamma": 90.0}}}, "values": {"surface_energy_J_per_m2": 1.88, "work_function_eV": 3.16, "tensile_surface_stress_averaged_over_directions_N_per_m": 1.9, "outer_atoms_move_out_from_slab_middle_A": {"Y": -0.14}}, "ground_state": {"method": "r²SCAN", "program": "dft", "energy_above_hull_meV_per_atom": 0, "magnetic_order": "ferromagnetic", "kind_of_order_is_decided_in_this_method": false}, "notes_on_the_results": {"notes": ["Another cut of this face gives 1.9 J/m², as the mean of its two sides.", "Another cut of this face gives 1.82 J/m².", "The remaining notes are on the crystal's structure and ground state.", "The magnetic order is undecided, since the lowest states are too close to rank with confidence. DFT often gives a metal weak moments that the real one lacks, so this one's may not be real."]}, "run_times": {"this_property": ["The learned potential PET-OMat, first guess at the structure, which DFT may not use (6 atoms): 7 s on 4 vCPUs (AMD EPYC).", "The learned potential PET-OMat, screening and relaxations of candidate slabs, 3 runs (at most 96 atoms): from 58 s (1 face) to 2.5 min (7 faces) on 16 vCPUs (AMD EPYC), summing to 4.5 min.", "r²SCAN relaxation in a fixed cell, 8 runs (spin-polarised, cell with vacuum, 4 steps): from 47 s (18 atoms, 64 k-points) to 3.9 min (60 atoms, 20 k-points) on 16 vCPUs, summing to 14 min.", "r²SCAN single point, 12 runs (spin-polarised): from 18 s (18 atoms, 121 k-points, cell with vacuum) to 4.9 min (60 atoms, 42 k-points, cell with vacuum) on 16 vCPUs, summing to 22 min.", "r²SCAN single point, 2 runs (6 atoms, spin-polarised): 2.6 min (2,057 k-points) and 3.1 min (2,299 k-points) on 4 vCPUs (Intel Xeon).", "Together these used 11 vCPU-hours.", "These runs were for 8 cuts of its faces together."]}}